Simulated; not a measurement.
{"formula": "Ti5Fe4Co", "space_group": "P4/mmm", "property": "magnetic ground state among collinear orders", "method": {"name": "r²SCAN", "program": "dft", "known_error": "On metals of V to Ni other than oxides and halides in our tests, it told rightly whether a magnet has a net moment or is an antiferromagnet in 82 of 96, made strong magnets' net moments 14% too large on average, and gave moments to 13 of 22 that have no magnetic order. Its competing phases and elements may have used any of our builds. Put on one zero, their energies agreed within 0.13 meV per atom in nine of ten, but about one magnetic run in fifty ended in another state."}, "notes": ["The moments are spins alone, and a site's is that within a sphere whose radius is about 0.4 of its atom's shortest bond.", "A label such as Ti1 counts that element's sites, in the structure's order.", "The polarisation is averaged over about 0.1 eV.", "Moments that are too large can reverse the polarisation's sign, as they do in iron.", "r²SCAN puts the magnetic metals Cr, Fe and Co too low in energy beside many of their compounds, so one that has been made can seem unstable, most of all where that element is among its competing phases.", "In our tests r²SCAN made most magnetic metals' net moments too large, a few by over half. A weak moment can be several times too large, and even a large one may not be real."], "caution": "Some of these results are doubtful; see the notes after them.", "values": {"magnetic_order": "ferromagnetic", "kind_of_order_is_decided_in_this_method": false, "net_moment_μB_per_formula_unit": 1.15, "magnetisation_T": 0.1, "site_moments_μB": {"Ti1": -0.33, "Ti2": -0.43, "Ti3": -0.44, "Fe1": 0.56, "Fe2": 1.03, "Co": 1.33}, "spin_polarisation_at_fermi_level_percent": 54, "list_of_orders": [{"order": "parallel spins", "energy_meV_per_magnetic_atom": 0}, {"order": "spins opposed in none of the Fe2–Fe2 pairs at 2.95 Å, 1/5 of the Fe1–Fe1 pairs at 2.95 Å and none of the Fe2–Fe2 pairs at 4.17 Å (0.2 to 1.0 μB on Fe)", "energy_meV_per_magnetic_atom": 4.5}, {"order": "spins opposed in half of the Fe2–Fe2 pairs at 2.95 Å, 2/5 of the Fe1–Fe1 pairs at 2.95 Å and all of the Fe2–Fe2 pairs at 4.17 Å (0.4 μB on Fe)", "energy_meV_per_magnetic_atom": 13.8}, {"order": "spins opposed in all of the Fe2–Fe2 pairs at 2.95 Å, 4/5 of the Fe1–Fe1 pairs at 2.95 Å and none of the Fe2–Fe2 pairs at 4.17 Å (0.3 μB on Fe)", "energy_meV_per_magnetic_atom": 22}]}, "structure": {"cell": {"a": 2.946, "c": 14.914}, "sites": [["Ti", "1a", 0, 0, 0], ["Ti", "2g", 0, 0, 0.1983], ["Ti", "2g", 0, 0, 0.3972], ["Fe", "2h", 0.5, 0.5, 0.099], ["Fe", "2h", 0.5, 0.5, 0.2986], ["Co", "1d", 0.5, 0.5, 0.5]], "relaxed_in": "r²SCAN", "starting_structure": "a calculated one from the Alexandria database"}, "ground_state": {"method": "r²SCAN", "program": "dft", "energy_above_hull_meV_per_atom": 10}, "notes_on_the_results": {"notes": ["By their coarse meshes of k-points, the list's energies can be several meV off.", "The magnetic order is undecided, since the lowest states are too close to rank with confidence. One of them has opposed spins and no net moment, and the values are for another. The opposed moments on Ti are too small to count in the order's name, and over 0.5 μB they would make it ferrimagnetic.", "This is the lowest state found from 37 collinear starts. The list's distances and energies, per Fe or Co atom, are from rougher runs with fewer k-points, on the structure relaxed from parallel spins. With the two compared states relaxed and with the full k-points, the best other state lies 3.8 meV per Fe or Co atom higher. The list leaves out further states, from +15.7 up."]}}